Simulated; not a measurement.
{"series": "Adatoms on two layers of pseudomorphic Pd on W(110)", "what_changes": "the adatom", "about": "These values are gathered from the members' own records, and the series may have further members that aren't given here. A pair of members is compared in the methods that have both. The methods disagree on it if two put it in opposite orders, each by more than any stated margin, and it's otherwise too close to tell if one is within that margin. Signs are counted likewise. A percentage is null where the mean size is within the margin. Agreement between methods doesn't show that they're right.", "quantities": [{"quantity": "barrier for hopping, in the easiest direction, in eV", "methods_and_checks": ["Plane-wave PAW in the DFT code. Sites and paths were searched on a learned potential that was corrected to each member's first method, and were converged in every semilocal one, while any hybrid's values are single points. A barrier for hopping is the highest saddle on the lowest route that was found from the adatom's lowest site to a copy of it, less that site's energy. On flat faces, mostly of metals, r²SCAN+rVV10's barriers have a median error of 26% against 87 measurements, which misses our mark of 20%. No strained, capped, alloyed or partly covered metal was among them."], "members": [{"member": "Cu", "note": "Its own record lists a doubt.", "r²SCAN+rVV10": 0.499, "PBEsol": 0.538, "RPBE": 0.408}, {"member": "Ru", "note": "Its own record lists a doubt, and the adatom is only metastable on the surface.", "r²SCAN+rVV10": 0.814, "RPBE": 0.718}, {"member": "Pd", "note": "Its own record lists a doubt.", "r²SCAN+rVV10": 0.47, "PBEsol": 0.526, "RPBE": 0.394}], "agreement": {"margin": 0.02, "all methods": {"on_each_member's_sign": {"agree": 3, "disagree": 0}, "on_each_pair's_order": {"agree": 2, "disagree": 0, "too_close_to_tell": 1}}, "RPBE against r²SCAN+rVV10": {"on_each_member's_sign": {"agree": 3, "disagree": 0}, "on_each_pair's_order": {"agree": 2, "disagree": 0, "too_close_to_tell": 1}, "mean_difference": -0.0877, "mean_absolute_difference_as_percent_of_the_mean_size": 14.8, "mean_absolute_difference_in_changes_between_members_as_percent_of_their_mean_size": 5.8}, "PBEsol against r²SCAN+rVV10": {"on_each_member's_sign": {"agree": 2, "disagree": 0}, "on_each_pair's_order": {"agree": 0, "disagree": 0, "too_close_to_tell": 1}, "mean_difference": 0.0475, "mean_absolute_difference_as_percent_of_the_mean_size": 9.8, "mean_absolute_difference_in_changes_between_members_as_percent_of_their_mean_size": 58.6}}}, {"quantity": "adsorption energy, in eV", "methods_and_checks": ["Plane-wave PAW in the DFT code. Sites and paths were searched on a learned potential that was corrected to each member's first method, and were converged in every semilocal one, while any hybrid's values are single points. An adsorption energy is from the clean slab and the free atom, and is negative where the atom binds. Against 26 measured adsorption energies of metal atoms, nearly all on metals, r²SCAN+rVV10's median error is 26% (0.53 eV; always guessing the measured median gives 15%), and it binds too strongly in 21. That misses our mark of 10%."], "members": [{"member": "Cu", "note": "Its own record lists a doubt.", "r²SCAN+rVV10": -3.6, "PBEsol": -3.588, "RPBE": -2.635}, {"member": "Mo", "note": "Its own record lists a doubt, and the adatom is only metastable on the surface. A rearranged structure has an adsorption energy of -4.65 eV in r²SCAN+rVV10.", "r²SCAN+rVV10": -4.119, "PBEsol": -5.244, "RPBE": -3.696}, {"member": "Ru", "note": "Its own record lists a doubt, and the adatom is only metastable on the surface.", "r²SCAN+rVV10": -4.568, "PBEsol": -5.198, "RPBE": -3.741}, {"member": "Pd", "note": "Its own record lists a doubt.", "r²SCAN+rVV10": -3.484, "PBEsol": -3.521, "RPBE": -2.393}, {"member": "W", "note": "Its own record lists a doubt, and the adatom is only metastable on the surface. A rearranged structure has an adsorption energy of -7.07 eV in r²SCAN+rVV10.", "r²SCAN+rVV10": -6.035, "PBEsol": -6.965, "RPBE": -5.331}], "agreement": {"margin": 0.02, "all methods": {"on_each_member's_sign": {"agree": 5, "disagree": 0}, "on_each_pair's_order": {"agree": 9, "disagree": 1}}, "PBEsol against r²SCAN+rVV10": {"on_each_member's_sign": {"agree": 5, "disagree": 0}, "on_each_pair's_order": {"agree": 9, "disagree": 1}, "mean_difference": -0.542, "mean_absolute_difference_as_percent_of_the_mean_size": 12.5, "mean_absolute_difference_in_changes_between_members_as_percent_of_their_mean_size": 52.2}, "RPBE against r²SCAN+rVV10": {"on_each_member's_sign": {"agree": 5, "disagree": 0}, "on_each_pair's_order": {"agree": 10, "disagree": 0}, "mean_difference": 0.802, "mean_absolute_difference_as_percent_of_the_mean_size": 18.4, "mean_absolute_difference_in_changes_between_members_as_percent_of_their_mean_size": 26.3}}}, {"quantity": "barrier for exchange with a surface atom, in eV", "methods_and_checks": ["Plane-wave PAW in the DFT code. Sites and paths were searched on a learned potential that was corrected to each member's first method, and were converged in every semilocal one, while any hybrid's values are single points. In an exchange the adatom takes a surface atom's place, and that atom becomes the adatom. On flat faces, mostly of metals, r²SCAN+rVV10's barriers have a median error of 26% against 87 measurements, which misses our mark of 20%. No strained, capped, alloyed or partly covered metal was among them."], "members": [{"member": "Ru", "note": "Its own record lists a doubt, and the adatom is only metastable on the surface.", "r²SCAN+rVV10": 0.71, "RPBE": 0.668}, {"member": "Pd", "note": "Its own record lists a doubt.", "r²SCAN+rVV10": 0.907, "PBEsol": 0.926, "RPBE": 1.007}], "agreement": {"margin": 0.02, "all methods": {"on_each_member's_sign": {"agree": 2, "disagree": 0}, "on_each_pair's_order": {"agree": 1, "disagree": 0}}, "RPBE against r²SCAN+rVV10": {"on_each_member's_sign": {"agree": 2, "disagree": 0}, "on_each_pair's_order": {"agree": 1, "disagree": 0}, "mean_difference": 0.029, "mean_absolute_difference_as_percent_of_the_mean_size": 8.8, "mean_absolute_difference_in_changes_between_members_as_percent_of_their_mean_size": 72.1}}}]}